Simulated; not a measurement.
{"formula": "Y3Fe2Ge4", "space_group": "C2/m", "property": "magnetic ground state among collinear orders", "method": {"name": "r²SCAN", "program": "dft", "known_error": "On metals of V to Ni other than oxides and halides in our tests, it told rightly whether a magnet has a net moment or is an antiferromagnet in 82 of 96, made strong magnets' net moments 14% too large on average, and gave moments to 13 of 22 that have no magnetic order. Its competing phases and elements may have used any of our builds. Put on one zero, their energies agreed within 0.13 meV per atom in nine of ten, but about one magnetic run in fifty ended in another state."}, "notes": ["The moments are spins alone, and a site's is that within a sphere whose radius is about 0.4 of its atom's shortest bond.", "A label such as Y2 counts that element's sites, in the structure's order.", "r²SCAN puts the magnetic metals Cr, Fe and Co too low in energy beside many of their compounds, so one that has been made can seem unstable, most of all where that element is among its competing phases.", "Plain r²SCAN's moments in the antiferromagnetic metals that we tested were about right where the measured ones are large, but 1 to 2 μB too high where those are about 2 μB or less. Plain r²SCAN also gives moments, small or large, to many metals that have no magnetic order."], "caution": "Some of these results are doubtful; see the notes after them.", "structure": {"cell": {"a": 10.763, "b": 4.196, "c": 8.161, "beta": 108.6}, "sites": [["Y", "2a", 0, 0, 0], ["Y", "4i", 0.3744, 0, 0.3062], ["Fe", "4i", 0.3155, 0, 0.6439], ["Ge", "4i", 0.097, 0, 0.4036], ["Ge", "4i", 0.2907, 0, 0.9239]], "relaxed_in": "r²SCAN", "starting_structure": "a calculated one from the Alexandria database"}, "values": {"magnetic_order": "antiferromagnetic", "kind_of_order_is_decided_in_this_method": true, "net_moment_μB_per_formula_unit": 0.0, "site_moments_μB": {"Y2": [0.06, -0.06], "Fe": [2.44, -2.44]}, "list_of_orders": [{"order": "the ground state's order (spins opposed in half of the Fe–Fe pairs at 3.13 Å, none at 5.22 Å and none at 5.90 Å)", "energy_meV_per_magnetic_atom": -125}, {"order": "spins opposed in half of the Fe–Fe pairs at 3.13 Å, none at 5.22 Å and all at 5.90 Å", "energy_meV_per_magnetic_atom": -105}, {"order": "spins opposed in all of the Fe–Fe pairs at 3.13 Å, none at 5.22 Å and none at 5.90 Å", "energy_meV_per_magnetic_atom": -70}, {"order": "spins opposed in all of the Fe–Fe pairs at 3.13 Å, all at 5.22 Å and all at 5.90 Å", "energy_meV_per_magnetic_atom": -39}, {"order": "parallel spins", "energy_meV_per_magnetic_atom": 0}]}, "ground_state": {"method": "r²SCAN", "program": "dft", "energy_above_hull_meV_per_atom": 40}, "notes_on_the_results": {"notes": ["By their coarse meshes of k-points, the list's energies can be several meV off.", "Spins are opposed in half of the Fe–Fe pairs at 3.13 Å and in all at 4.20 Å. The spins form (110) layers 1.4 to 2.4 Å apart, two up and two down.", "This is the lowest state found from 21 collinear starts. The list's distances and energies, per Fe, are from rougher runs with fewer k-points, on one structure close to the final one. With the two compared states relaxed and with the full k-points, this state lies 89 meV per Fe below parallel spins. The list leaves out further states, from +14.7 up.", "By our own fit to the orders' energies, the Fe–Fe pairs at 3.13 Å favour opposed spins, yet this order has half of them parallel. So a non-collinear order, which this search leaves out, may be lower.", "In its magnetic order, a distortion strains the crystal by up to 0.2% and shifts atoms by up to 0.03 Å, which is averaged out in the structure that is given."]}}